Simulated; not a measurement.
{"formula": "HgPdRh2O6", "space_group": "Cmmm", "property": "Bader charges", "method": {"name": "r²SCAN, with Bader's analysis of the density", "program": "our DFT code", "known_error": "In our tests on over 100 crystals, our DFT code's and VASP's mean charges of an element differed by 0.01 e in the median, and by about 0.3 e at most, in perchlorates, where our DFT code's match a calculation with all the electrons."}, "notes": ["A Bader charge is not an oxidation state: in a salt it's usually smaller, and in an alloy it also counts how the atoms share the space.", "Our own script averages the atoms' charges, and gives any maximum of the density on a bond between two like atoms of a non-metal or metalloid to those atoms.", "Electrons between the atoms, as in an electride, count as an atom's unless the density has a maximum there.", "The values leave out spin–orbit coupling.", "The remaining notes are on the crystal's structure and ground state.", "Without a U, r²SCAN can turn an insulating oxide or halide with moments into a metal.", "The magnetic orders were compared without spin–orbit coupling, which is strong on Rh, and can change which is lowest.", "r²SCAN can give a metal moments that are too large, or that the real one lacks, and can choose the wrong order."], "structure": {"cell": {"a": 7.184, "b": 10.483, "c": 3.064}, "sites": [["Hg", "2a", 0, 0, 0], ["Pd", "2b", 0.5, 0, 0], ["Rh", "4f", 0.25, 0.25, 0.5], ["O", "4j", 0, 0.1814, 0.5], ["O", "8p", 0.2033, 0.3703, 0]], "relaxed_in": "r²SCAN", "starting_structure": "a calculated one from the Open Quantum Materials Database"}, "values": {"mean_charges_e": {"Hg": 1.04, "Pd": 1.02, "Rh": 1.63, "O": -0.89}, "mean_basin_volumes_Å3": {"Hg": 16.9, "Pd": 15.3, "Rh": 10.9, "O": 10.2}}, "ground_state": {"method": "r²SCAN", "program": "our DFT code", "energy_above_hull_meV_per_atom": 13, "magnetic_order": "ferromagnetic"}, "run_times": {"this_property": ["Our DFT code, r²SCAN single point with Bader charges (10 atoms, 768 k-points, spin-polarised): 36 s on 16 vCPUs (Intel Xeon)."]}}